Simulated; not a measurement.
{"formula": "C8H28Cu2N12O6S6", "space_group": "P-1", "property": "orbital make-up of the electronic states", "method": {"name": "r²SCAN+rVV10, with Löwdin's projections of the states", "program": "our DFT code", "known_error": "In our tests on 61 crystals, our DFT code and VASP agreed within 0.05 eV on a centre and 1 point on a share nine times in ten, but another choice of orbitals often changes a share by 10 to 60% of itself, and typically moves a centre by 0.1 eV, or by 0.3 for an early metal's d and 0.7 for a metal's p."}, "notes": ["Our DFT code projects the states on free atoms' orbitals, made orthogonal by Löwdin's method, and our own script averages over energy, so counts and shares are approximate.", "A shell's centre is the mean energy of the middle 80% of its filled states, over all its element's atoms, and its marks are the means around their 10% and 90% points. Its count includes its share of the bonds, so a formally empty shell has one too.", "Energies are from the valence-band top, and states are counted down to −12 eV. A shell may have gaps between its marks, so its centre is a mean and needn't be a level. Weight in a distant band can pull a mark far out, and the centre too.", "The shares of the highest filled and the lowest empty state are means over any states that are degenerate with them. Those within 0.3 eV can differ, since a flatter band nearby can outweigh that state.", "The rest of the states lies in shells that aren't named, such as most elements' outer s, or in no orbital, as between the atoms. Most metals' empty p shells aren't projected on, so their neighbours' counts and shares take in part of that weight.", "The remaining notes are on the crystal's structure and ground state.", "r²SCAN+rVV10 puts Cu's and Ag's filled d levels too high, so such a compound's gap is typically 0.6 to 1.1 eV too narrow, and can close."], "caution": "Some of these results are doubtful; see the notes after them.", "structure": {"cell": {"a": 5.714, "b": 9.5, "c": 11.888, "alpha": 96.48, "beta": 92.31, "gamma": 102.47}, "sites": [["Cu", "2i", 0.0129, 0.047, 0.402], ["C", "2i", 0.0374, 0.1077, 0.8606], ["C", "2i", 0.0941, 0.3379, 0.2864], ["C", "2i", 0.3007, 0.2686, 0.6288], ["C", "2i", 0.4152, 0.5478, 0.98], ["O", "2i", 0.3023, 0.604, 0.053], ["O", "2i", 0.4127, 0.138, 0.0898], ["O", "2i", 0.4075, 0.5616, 0.8749], ["N", "2i", 0.0256, 0.2066, 0.9477], ["N", "2i", 0.0541, 0.4181, 0.2058], ["N", "2i", 0.1488, 0.3502, 0.6036], ["N", "2i", 0.2039, 0.0307, 0.8669], ["N", "2i", 0.3187, 0.3399, 0.3208], ["N", "2i", 0.4404, 0.3041, 0.7238], ["H", "2i", 0.0309, 0.3146, 0.5347], ["H", "2i", 0.1094, 0.4245, 0.6634], ["H", "2i", 0.1039, 0.7344, 0.0517], ["H", "2i", 0.1173, 0.5895, 0.8265], ["H", "2i", 0.1295, 0.2082, 0.0194], ["H", "2i", 0.1901, 0.4781, 0.1667], ["H", "2i", 0.2135, 0.954, 0.8018], ["H", "2i", 0.3185, 0.0467, 0.9371], ["H", "2i", 0.3502, 0.2733, 0.3779], ["H", "2i", 0.3666, 0.0891, 0.1562], ["H", "2i", 0.4266, 0.3877, 0.7833], ["H", "2i", 0.456, 0.3859, 0.2765], ["H", "2i", 0.4473, 0.7607, 0.2572], ["H", "2i", 0.5096, 0.2337, 0.1176], ["S", "2i", 0.145, 0.7628, 0.6523], ["S", "2i", 0.1637, 0.9205, 0.2568], ["S", "2i", 0.328, 0.117, 0.5385]], "relaxed_in": "r²SCAN+rVV10", "starting_structure": "a calculated one from the Materials Cloud three-dimensional crystals database, as copied in the data set Massive Atomic Diversity"}, "values": {"filled_shells": {"Cu 3d": {"electrons_per_atom": 9.8, "centre_eV": -1.44, "lower_mark_eV": -3.1, "upper_mark_eV": -0.3}, "C 2p": {"electrons_per_atom": 1.8, "centre_eV": -7.26, "lower_mark_eV": -10.4, "upper_mark_eV": -5.2}, "O 2p": {"electrons_per_atom": 4.8, "centre_eV": -5.2, "lower_mark_eV": -9.2, "upper_mark_eV": -2.6}, "N 2p": {"electrons_per_atom": 3.9, "centre_eV": -6.96, "lower_mark_eV": -10.8, "upper_mark_eV": -2.6}, "H 1s": {"electrons_per_atom": 0.4, "centre_eV": -9.17, "lower_mark_eV": -11.2, "upper_mark_eV": -6.1}, "S 3p": {"electrons_per_atom": 4.4, "centre_eV": -3.24, "lower_mark_eV": -6.4, "upper_mark_eV": -0.7}}, "shares_within_0.3_eV_of_the_valence_band_top_percent": {"Cu 3d": 56, "S 3p": 37, "N 2p": 3, "C 2p": 1, "H 1s": 1, "the rest": 3}, "shares_within_0.3_eV_of_the_conduction_band_bottom_percent": {"C 2p": 47, "O 2p": 45, "H 1s": 2, "N 2p": 1, "S 3p": 1, "the rest": 5}, "shares_of_the_highest_filled_state_percent": {"Cu 3d": 53, "S 3p": 39, "N 2p": 4, "C 2p": 2, "H 1s": 1, "the rest": 2}, "shares_of_the_lowest_empty_state_percent": {"C 2p": 46, "O 2p": 45, "H 1s": 2, "the rest": 6}}, "ground_state": {"method": "r²SCAN+rVV10", "program": "our DFT code", "energy_above_hull_meV_per_atom": 53, "magnetic_order": "none"}, "notes_on_the_results": {"notes": ["What a shell has below the lowest energy that is counted, as in the 2s bands of N, O and F, is left out, so its count can be short. That limit may run through a band here, so the marks and centres of C 2p, N 2p and H 1s may depend on it."]}, "run_times": {"this_property": ["Our DFT code, r²SCAN+rVV10 single point with density of states (62 atoms, 45 k-points, 300-point k-mesh for the density of states): 3.7 min on 16 vCPUs (Intel Xeon)."]}}